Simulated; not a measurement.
{"formula": "Si", "space_group": "Fd-3m", "property": "point defect", "of": {"defect": "Sr on Si's site"}, "method": {"name": "r²SCAN supercell at one k-point, searched from several starting structures in PBEsol, corrected for its size, and set against HSE06's band edges, with the energies from a larger supercell of 256 atoms", "program": "VASP 6.6.1, with our DFT code for the band edges and the permittivity, and pydefect 0.10.1 for the correction", "known_error": "This sort of defect wasn't checked systematically, but donors' levels deeper than 0.1 eV were 0.4 eV from measured ones on average, and anion vacancies' 0.6 eV; formation energies were 0.5 eV off for Schottky and Frenkel pairs, nearly all in halides, and a like calculation of neutral oxygen vacancies was 0.8 eV off; those tests had no larger supercell. None of our checks against measurement used the larger supercell that is used here, or its k-point."}, "caution": "Some of these results are doubtful; see the notes after them.", "values": {"host_band_gap_eV": 1.15, "stable_charges": null, "transition_levels": [{"charges": "+2/+1", "above_valence_band_eV": null, "below_conduction_band_eV": null}, {"charges": "+1/0", "above_valence_band_eV": null, "below_conduction_band_eV": null}, {"charges": "0/-1", "above_valence_band_eV": 0.7, "below_conduction_band_eV": 0.45}, {"charges": "-1/-2", "above_valence_band_eV": null, "below_conduction_band_eV": null}], "formation_energy_with_fermi_level_at_valence_band_top_eV": {"+2": null, "+1": null, "0": 4.58, "-1": 5.28, "-2": 6.35}, "formation_energy_with_fermi_level_in_mid_gap_eV": 4.58, "growth_for_these_energies": {"favours_the_defect": "most", "chemical_potentials_from_elements_at_0_K_eV": {"Sr": -1.27, "Si": 0.0}, "in_equilibrium_with": ["solid SrSi₂ from the Materials Project"]}, "unpaired_electrons": {"+2": null, "+1": 1, "0": null, "-1": 1, "-2": 0}}, "structure": {"origin_choice": 2, "cell": {"a": 5.444}, "sites": [["Si", "8a", 0.125, 0.125, 0.125]], "relaxed_in": "r²SCAN", "starting_structure": "a measured one from the Crystallography Open Database"}, "ground_state": {"method": "r²SCAN", "program": "our DFT code", "energy_above_hull_meV_per_atom": 0, "magnetic_order": "none"}, "notes_on_the_results": {"notes": ["Charges from +2 to −2 were calculated, in a supercell of 54 atoms whose images lie 11.5 Å apart. There, at one mean-value k-point, away from Γ, VASP relaxed 16 defect structures with PBEsol, and then, with r²SCAN, the best at each charge that the defect held. A relaxation stops, often at its first step in the second functional, once it is predicted to gain under 4 meV more in the first or 8 meV in the second, and that gain is counted. One that runs out of steps may have up to 50 meV left. The size correction (after Kumagai and Oba) uses a static permittivity of 11.7.", "Aligned by the mean electrostatic potential, HSE06's valence-band top lies 0.27 eV below r²SCAN's, and its conduction-band bottom 0.09 eV above r²SCAN's, whose gap is 0.79 eV with the supercell's settings. Unless it is said below, a deep level stays put while those edges move, so its depth changes by that edge's shift.", "With r²SCAN, VASP also relaxed the states that come within 1 eV of being stable in a larger supercell, of 256 atoms whose images lie 18.9 Å apart, and corrected them likewise. That changed their energies by +0.58 eV at +2, +0.62 eV at +1, +0.71 eV at 0, +0.32 eV at −1 and −0.03 eV at −2. That cell is body-centred cubic, and its one k-point, the zone's corner P, at (¼, ¼, ¼), keeps the whole symmetry of a tetrahedral site. The first cell's k-point doesn't, and so it splits degenerate levels, and can lower a defect's energy and distort it falsely. So a distortion that is described here may be partly or wholly false. The results include those changes, while the structures and the energy of any state that wasn't run there are the first cell's. Counting from the valence-band top, the first cell alone gave (+1/0) at 0.42 eV; (0/−1) at 1.10 eV. Not all of that is settled. A still larger cell might move (0/−1), (−1/−2) and the formation energy by up to as much again, either way.", "Only one spin was run at each charge in the larger supercell. At a charge of +2 and 0, a state with more unpaired electrons may lie as low there or lower, and would then move any level beside that charge. So near a band edge, and at so high a charge, (+2/+1) and (−1/−2) may not lie in the gap at all, given the error of the correction for the cell's size. That leaves the list of stable charges and the levels (+2/+1) and (−1/−2) unsettled.", "At a charge of −2, it has 10 Si at 3.01 to 3.47 Å, where Si had 4 Si at 2.36 Å, and lies 1.2 Å off the site, and 2 Si atoms have moved 1.2 Å away from the defect's site. At a charge of −1, with one unpaired electron and 59% of the atoms' spin on four Si, it has 10 Si at 2.96 to 3.45 Å, where Si had 4 Si at 2.36 Å, and lies 1.2 Å off the site, and 2 Si atoms have moved 1.1 Å away from the defect's site. At a charge of 0, it has 10 Si at 2.83 to 3.40 Å, where Si had 4 Si at 2.36 Å, and lies 1.2 Å off the site, and 2 Si atoms have moved 0.9 to 1.0 Å away from the defect's site. At a charge of +1, with one unpaired electron and 64% of the atoms' spin on four Si and one Sr, it has 10 Si at 2.82 to 3.42 Å, where Si had 4 Si at 2.36 Å, and lies 1.2 Å off the site, and 2 Si atoms have moved 0.9 Å away from the defect's site. At a charge of +2, it has 8 Si at 2.81 to 3.27 Å, where Si had 4 Si at 2.36 Å, and lies 1.2 Å off the site, and 2 Si atoms have moved 0.9 Å away from the defect's site.", "No figures are given for its capture of an electron at a charge of +1, since the atoms' relaxation between the two charges was calculated only in the first supercell, whose k-point can distort them falsely.", "This method gives each carrier all of its band edge's move from r²SCAN to HSE06, or none of it, though a carrier may really take a part. Carriers that several atoms near the defect share, or that spread widely only in the larger supercell, are given none, which may leave the calculated state too low at a charge of +2, +1 and −1. So the energy at a charge of +2 or +1 turns on that, and isn't settled. That leaves the list of stable charges and the levels (+2/+1) and (+1/0) unsettled.", "These numbers aren't settled, and are only for information. The charges that came out stable are +2, +1, 0, −1 and −2. With the Fermi level at the valence-band top, the formation energy came out at 4.05 eV at a charge of +2 and 4.07 eV at +1. Counted from the valence-band top, the runs put the level (+2/+1) at 0.02 eV, the level (+1/0) at 0.51 eV and the level (−1/−2) at 1.07 eV.", "The supercell's shape and volume were held, and the strain around this Sr reaches its images, so the formation energies may be too high or too low.", "Each charge's spin was chosen at a k-point that splits degenerate levels, and in PBEsol unless another came close there, so a higher one may be the true one. At a charge of +1 and 0 the larger supercell changed the energy by far more than is usual, which may come from the first cell's k-point or from a change of structure, so the energies and levels there are less sure. Only the nearest neighbours are listed, so longer bonds may be left out.", "The remaining notes are on the crystal's structure and ground state.", "At its size, the gap in r²SCAN is typically 20 to 40% too narrow, by our tests, and can be under half the real one."]}, "run_times": {"this_property": ["Our DFT code, r²SCAN single point (2 atoms, 6×6×6 k-mesh): 5 s on 4 vCPUs (Intel Xeon).", "Our DFT code, HSE06 single point with band energies (2 atoms, 7×7×7 k-mesh, bands at 3 k-points): 4 s on 16 vCPUs (Intel Xeon).", "Our DFT code, r²SCAN single point with band energies (2 atoms, 432 k-points, bands at 4 k-points): 5 s on 4 vCPUs (Intel Xeon).", "Our DFT code, r²SCAN DFPT Γ-point phonons, permittivity and Born charges with their ground state (2 atoms, 7×7×7 k-mesh, 12×12×12 k-mesh for the density and further k-points of its own for the field's response): 14 s on 4 vCPUs (Intel Xeon).", "pydefect, finite-size charge corrections, 22 runs: 1 to 5 s each on 4 vCPUs (AMD EPYC), summing to 52 s.", "Its runs, timed or not, include those on the perfect crystal, and any on an element, but not those behind its hull of competing phases."]}}